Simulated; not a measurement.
{"formula": "NaAgCl2", "space_group": "R-3m", "property": "spin–orbit splittings at the band edges", "method": {"name": "r²SCAN with spin–orbit coupling", "program": "dft", "known_error": "In our tests on 11 semiconductors with no atom heavier than tellurium, r²SCAN's split-off energies were typically 5% under the measured ones (in Carrier and Wei, arXiv:cond-mat/0403409), while its gaps are usually too narrow, and its spin splittings have had only one test against measurement (Sakano et al., arXiv:1205.3005)."}, "notes": ["The bands, and so the gap, were made self-consistent with spin–orbit coupling, with no atom moved.", "The crystal has an inversion, which with time reversal keeps every level twofold, so no band's spins are split.", "Coordinates of k are in the reciprocal axes of the conventional cell.", "The remaining notes are on the crystal's structure and ground state.", "r²SCAN puts Cu's and Ag's filled d levels too high, so such a compound's gap is typically 1 to 2 eV too narrow, and can close."], "structure": {"cell": {"a": 3.971, "c": 19.087}, "sites": [["Na", "3a", 0, 0, 0], ["Ag", "3b", 0, 0, 0.5], ["Cl", "6c", 0, 0, 0.2494]], "relaxed_in": "r²SCAN", "starting_structure": "a calculated one, made by putting other elements into a structure from the Materials Project or the Crystallography Open Database and relaxing it with the learned potential PET-OMat"}, "values": {"r²SCAN_gap_without_the_coupling_eV": 3.13, "r²SCAN_gap_with_the_coupling_eV": 3.09, "valence_top_at": "zone-boundary point k = (0, 0.5, 1)", "conduction_bottom_at": "Γ", "valence_spin_splitting_meV": 0, "valence_spin_splitting_coefficient_α_eV_Å": 0, "conduction_spin_splitting_meV": 0, "conduction_spin_splitting_coefficient_α_eV_Å": 0}, "ground_state": {"method": "r²SCAN", "program": "dft", "energy_above_hull_meV_per_atom": 8, "magnetic_order": "none"}, "notes_on_the_results": {"notes": ["Without the coupling, neither edge is a threefold level that lies clear of the other bands, so no split-off energy is given.", "The remaining notes are on the crystal's structure and ground state.", "The crystal's relaxation began in space group C2/m with 4 atoms in the primitive cell, and ended within 0.03 Å of the higher symmetry of space group R-3m."]}, "run_times": {"this_property": ["r²SCAN+SOC single point with band energies (4 atoms, 108 k-points, with a search for the band edges over many further k-points): 6 s on 16 vCPUs (Intel Xeon)."]}}